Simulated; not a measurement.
{"series": "Responses to fields and strains: ZnO with 2 X on cation sites and 1 cation vacancy, in a cell of 48 formula units, stress-free", "what_changes": "the element X", "about": "These values are gathered from the members' own records, and the series may have further members that aren't given here. A pair of members is compared in the methods that have both. The methods disagree on it if two put it in opposite orders, each by more than any stated margin, and it's otherwise too close to tell if one is within that margin. Signs are counted likewise. A percentage is null where the mean size is within the margin. Agreement between methods doesn't show that they're right.", "quantities": [{"quantity": "the wurtzite phase's static permittivity along c", "methods_and_checks": ["DFT, for one domain at 0 K, from structures that the learned potential PET-MAD proposed. Each functional has its own relaxations. Against measurements, the static permittivity of stress-free cells in r²SCAN+rVV10 had errors of +12 to +18% (2 values) in ZnO and its alloys."], "members": [{"member": "Al", "note": "Its own record lists a doubt. In PBEsol the wurtzite phase's gap is under 0.6 eV, where a functional's error in the gap can weigh heavily on the responses.", "r²SCAN+rVV10": 9.42, "r²SCAN": 9.53, "PBEsol": 10.6, "LDA": 9.92, "HSE06": 8.99}, {"member": "Ga", "r²SCAN+rVV10": 10.14, "r²SCAN": 10.34, "PBEsol": 11.45, "LDA": 10.7, "HSE06": 10.02}, {"member": "In", "note": "Its own record lists a doubt. In PBEsol and LDA the wurtzite phase's gap is under 0.6 eV, where a functional's error in the gap can weigh heavily on the responses.", "r²SCAN+rVV10": 11.05, "r²SCAN": 11.06, "PBEsol": 12.07, "LDA": 11.61, "HSE06": 9.76}, {"member": "Sc", "r²SCAN+rVV10": 11.35, "r²SCAN": 11.01, "PBEsol": 11.35, "LDA": 12.61, "HSE06": 9.56}, {"member": "Y", "r²SCAN+rVV10": 10.11, "r²SCAN": 10.29, "PBEsol": 11.43, "LDA": 10.64, "HSE06": 9.85}, {"member": "La", "r²SCAN+rVV10": 10.9, "r²SCAN": 10.94, "PBEsol": 11.8, "LDA": 11.27, "HSE06": 10.06}], "agreement": {"margin": 0.05, "all methods": {"on_each_member's_sign": {"agree": 6, "disagree": 0}, "on_each_pair's_order": {"agree": 6, "disagree": 7, "too_close_to_tell": 2}}, "r²SCAN against r²SCAN+rVV10": {"on_each_member's_sign": {"agree": 6, "disagree": 0}, "on_each_pair's_order": {"agree": 13, "disagree": 0, "too_close_to_tell": 2}, "mean_difference": 0.0333, "mean_absolute_difference_as_percent_of_the_mean_size": 1.4, "mean_absolute_difference_in_changes_between_members_as_percent_of_their_mean_size": 24.8}, "PBEsol against r²SCAN+rVV10": {"on_each_member's_sign": {"agree": 6, "disagree": 0}, "on_each_pair's_order": {"agree": 10, "disagree": 4, "too_close_to_tell": 1}, "mean_difference": 0.955, "mean_absolute_difference_as_percent_of_the_mean_size": 9.1, "mean_absolute_difference_in_changes_between_members_as_percent_of_their_mean_size": 60.4}, "LDA against r²SCAN+rVV10": {"on_each_member's_sign": {"agree": 6, "disagree": 0}, "on_each_pair's_order": {"agree": 14, "disagree": 0, "too_close_to_tell": 1}, "mean_difference": 0.63, "mean_absolute_difference_as_percent_of_the_mean_size": 6.0, "mean_absolute_difference_in_changes_between_members_as_percent_of_their_mean_size": 35.2}, "HSE06 against r²SCAN+rVV10": {"on_each_member's_sign": {"agree": 6, "disagree": 0}, "on_each_pair's_order": {"agree": 6, "disagree": 7, "too_close_to_tell": 2}, "mean_difference": -0.788, "mean_absolute_difference_as_percent_of_the_mean_size": 7.5, "mean_absolute_difference_in_changes_between_members_as_percent_of_their_mean_size": 89.6}}}, {"quantity": "the wurtzite phase's e33, in C/m²", "methods_and_checks": ["DFT, for one domain at 0 K, from structures that the learned potential PET-MAD proposed. Each functional has its own relaxations. Against measurements, the constants e of stress-free cells in r²SCAN+rVV10 had errors of +9 to +43% (3 values) in ZnO and its alloys."], "members": [{"member": "Al", "note": "Its own record lists a doubt. In PBEsol the wurtzite phase's gap is under 0.6 eV, where a functional's error in the gap can weigh heavily on the responses.", "r²SCAN+rVV10": 1.36, "r²SCAN": 1.29, "PBEsol": 1.28, "LDA": 1.35, "HSE06": 1.18}, {"member": "Ga", "r²SCAN+rVV10": 1.31, "r²SCAN": 1.24, "PBEsol": 1.21, "LDA": 1.28, "HSE06": 1.15}, {"member": "In", "note": "Its own record lists a doubt. In PBEsol and LDA the wurtzite phase's gap is under 0.6 eV, where a functional's error in the gap can weigh heavily on the responses.", "r²SCAN+rVV10": 1.9, "r²SCAN": 1.93, "PBEsol": 1.78, "LDA": 1.97, "HSE06": 1.53}, {"member": "Sc", "r²SCAN+rVV10": 2.04, "r²SCAN": 2.14, "PBEsol": 1.75, "LDA": 2.69, "HSE06": 1.54}, {"member": "Y", "r²SCAN+rVV10": 1.41, "r²SCAN": 1.35, "PBEsol": 1.35, "LDA": 1.41, "HSE06": 1.27}, {"member": "La", "r²SCAN+rVV10": 1.45, "r²SCAN": 1.4, "PBEsol": 1.33, "LDA": 1.48, "HSE06": 1.17}], "agreement": {"margin": 0.015, "all methods": {"on_each_member's_sign": {"agree": 6, "disagree": 0}, "on_each_pair's_order": {"agree": 12, "disagree": 2, "too_close_to_tell": 1}}, "r²SCAN against r²SCAN+rVV10": {"on_each_member's_sign": {"agree": 6, "disagree": 0}, "on_each_pair's_order": {"agree": 15, "disagree": 0}, "mean_difference": -0.02, "mean_absolute_difference_as_percent_of_the_mean_size": 4.0, "mean_absolute_difference_in_changes_between_members_as_percent_of_their_mean_size": 21.8}, "PBEsol against r²SCAN+rVV10": {"on_each_member's_sign": {"agree": 6, "disagree": 0}, "on_each_pair's_order": {"agree": 13, "disagree": 2}, "mean_difference": -0.128, "mean_absolute_difference_as_percent_of_the_mean_size": 8.1, "mean_absolute_difference_in_changes_between_members_as_percent_of_their_mean_size": 24.3}, "LDA against r²SCAN+rVV10": {"on_each_member's_sign": {"agree": 6, "disagree": 0}, "on_each_pair's_order": {"agree": 15, "disagree": 0}, "mean_difference": 0.118, "mean_absolute_difference_as_percent_of_the_mean_size": 8.3, "mean_absolute_difference_in_changes_between_members_as_percent_of_their_mean_size": 69.1}, "HSE06 against r²SCAN+rVV10": {"on_each_member's_sign": {"agree": 6, "disagree": 0}, "on_each_pair's_order": {"agree": 12, "disagree": 1, "too_close_to_tell": 2}, "mean_difference": -0.272, "mean_absolute_difference_as_percent_of_the_mean_size": 17.2, "mean_absolute_difference_in_changes_between_members_as_percent_of_their_mean_size": 47.6}}}, {"quantity": "the wurtzite phase's d33 with its plane clamped, in pm/V", "methods_and_checks": ["DFT, for one domain at 0 K, from structures that the learned potential PET-MAD proposed. Each functional has its own relaxations. Against measurements, the constants d of stress-free cells in r²SCAN+rVV10 had errors of +71 to +122% (2 values) in ZnO and its alloys."], "members": [{"member": "Al", "note": "Its own record lists a doubt. In PBEsol the wurtzite phase's gap is under 0.6 eV, where a functional's error in the gap can weigh heavily on the responses.", "r²SCAN+rVV10": 6.5, "r²SCAN": 6.17, "PBEsol": 6.27, "LDA": 6.06, "HSE06": 5.7}, {"member": "Ga", "r²SCAN+rVV10": 6.29, "r²SCAN": 6.0, "PBEsol": 5.98, "LDA": 5.74, "HSE06": 5.59}, {"member": "In", "note": "Its own record lists a doubt. In PBEsol and LDA the wurtzite phase's gap is under 0.6 eV, where a functional's error in the gap can weigh heavily on the responses.", "r²SCAN+rVV10": 10.99, "r²SCAN": 12.01, "PBEsol": 10.87, "LDA": 11.25, "HSE06": 8.73}, {"member": "Sc", "r²SCAN+rVV10": 12.01, "r²SCAN": 15.33, "PBEsol": 11.17, "LDA": 20.03, "HSE06": 9.04}, {"member": "Y", "r²SCAN+rVV10": 6.74, "r²SCAN": 6.54, "PBEsol": 6.67, "LDA": 6.33, "HSE06": 6.22}, {"member": "La", "r²SCAN+rVV10": 7.49, "r²SCAN": 7.25, "PBEsol": 6.89, "LDA": 7.27, "HSE06": 5.86}], "agreement": {"margin": 0.05, "all methods": {"on_each_member's_sign": {"agree": 6, "disagree": 0}, "on_each_pair's_order": {"agree": 14, "disagree": 1}}, "r²SCAN against r²SCAN+rVV10": {"on_each_member's_sign": {"agree": 6, "disagree": 0}, "on_each_pair's_order": {"agree": 15, "disagree": 0}, "mean_difference": 0.547, "mean_absolute_difference_as_percent_of_the_mean_size": 10.8, "mean_absolute_difference_in_changes_between_members_as_percent_of_their_mean_size": 51.9}, "PBEsol against r²SCAN+rVV10": {"on_each_member's_sign": {"agree": 6, "disagree": 0}, "on_each_pair's_order": {"agree": 15, "disagree": 0}, "mean_difference": -0.362, "mean_absolute_difference_as_percent_of_the_mean_size": 4.3, "mean_absolute_difference_in_changes_between_members_as_percent_of_their_mean_size": 12.5}, "LDA against r²SCAN+rVV10": {"on_each_member's_sign": {"agree": 6, "disagree": 0}, "on_each_pair's_order": {"agree": 15, "disagree": 0}, "mean_difference": 1.11, "mean_absolute_difference_as_percent_of_the_mean_size": 19.8, "mean_absolute_difference_in_changes_between_members_as_percent_of_their_mean_size": 105.4}, "HSE06 against r²SCAN+rVV10": {"on_each_member's_sign": {"agree": 6, "disagree": 0}, "on_each_pair's_order": {"agree": 14, "disagree": 1}, "mean_difference": -1.48, "mean_absolute_difference_as_percent_of_the_mean_size": 17.8, "mean_absolute_difference_in_changes_between_members_as_percent_of_their_mean_size": 41.5}}}, {"quantity": "the wurtzite phase's thickness coupling kt², in %", "methods_and_checks": ["DFT, for one domain at 0 K, from structures that the learned potential PET-MAD proposed. Each functional has its own relaxations. This quantity wasn't checked against measurements in ZnO."], "members": [{"member": "Al", "note": "Its own record lists a doubt. In PBEsol the wurtzite phase's gap is under 0.6 eV, where a functional's error in the gap can weigh heavily on the responses.", "r²SCAN+rVV10": 9.6, "r²SCAN": 8.6, "PBEsol": 7.8, "LDA": 8.5, "HSE06": 7.8}, {"member": "Ga", "r²SCAN+rVV10": 8.4, "r²SCAN": 7.5, "PBEsol": 6.7, "LDA": 7.2, "HSE06": 6.8}, {"member": "In", "note": "Its own record lists a doubt. In PBEsol and LDA the wurtzite phase's gap is under 0.6 eV, where a functional's error in the gap can weigh heavily on the responses.", "r²SCAN+rVV10": 17.6, "r²SCAN": 19.2, "PBEsol": 15.3, "LDA": 17.7, "HSE06": 13.4}, {"member": "Sc", "r²SCAN+rVV10": 19.6, "r²SCAN": 25.2, "PBEsol": 16.3, "LDA": 32.5, "HSE06": 14.1}, {"member": "Y", "r²SCAN+rVV10": 9.6, "r²SCAN": 8.9, "PBEsol": 8.2, "LDA": 8.6, "HSE06": 8.3}, {"member": "La", "r²SCAN+rVV10": 10.1, "r²SCAN": 9.5, "PBEsol": 8.0, "LDA": 9.8, "HSE06": 7.2}], "agreement": {"margin": 0.15, "all methods": {"on_each_member's_sign": {"agree": 6, "disagree": 0}, "on_each_pair's_order": {"agree": 12, "disagree": 2, "too_close_to_tell": 1}}, "r²SCAN against r²SCAN+rVV10": {"on_each_member's_sign": {"agree": 6, "disagree": 0}, "on_each_pair's_order": {"agree": 14, "disagree": 0, "too_close_to_tell": 1}, "mean_difference": 0.667, "mean_absolute_difference_as_percent_of_the_mean_size": 13.9, "mean_absolute_difference_in_changes_between_members_as_percent_of_their_mean_size": 50.4}, "PBEsol against r²SCAN+rVV10": {"on_each_member's_sign": {"agree": 6, "disagree": 0}, "on_each_pair's_order": {"agree": 13, "disagree": 1, "too_close_to_tell": 1}, "mean_difference": -2.1, "mean_absolute_difference_as_percent_of_the_mean_size": 16.8, "mean_absolute_difference_in_changes_between_members_as_percent_of_their_mean_size": 14.4}, "LDA against r²SCAN+rVV10": {"on_each_member's_sign": {"agree": 6, "disagree": 0}, "on_each_pair's_order": {"agree": 14, "disagree": 0, "too_close_to_tell": 1}, "mean_difference": 1.57, "mean_absolute_difference_as_percent_of_the_mean_size": 22.2, "mean_absolute_difference_in_changes_between_members_as_percent_of_their_mean_size": 92.9}, "HSE06 against r²SCAN+rVV10": {"on_each_member's_sign": {"agree": 6, "disagree": 0}, "on_each_pair's_order": {"agree": 12, "disagree": 2, "too_close_to_tell": 1}, "mean_difference": -2.88, "mean_absolute_difference_as_percent_of_the_mean_size": 23.1, "mean_absolute_difference_in_changes_between_members_as_percent_of_their_mean_size": 37.1}}}, {"quantity": "the wurtzite phase's C33, in GPa", "methods_and_checks": ["DFT, for one domain at 0 K, from structures that the learned potential PET-MAD proposed. Each functional has its own relaxations. Against measurements, the stiffness of stress-free cells in r²SCAN+rVV10 had errors of −19 to +14% (5 values) in ZnO and its alloys."], "members": [{"member": "Al", "note": "Its own record lists a doubt. In PBEsol the wurtzite phase's gap is under 0.6 eV, where a functional's error in the gap can weigh heavily on the responses.", "r²SCAN+rVV10": 209.0, "r²SCAN": 209.0, "PBEsol": 203.0, "LDA": 223.0, "HSE06": 208.0}, {"member": "Ga", "r²SCAN+rVV10": 208.0, "r²SCAN": 207.0, "PBEsol": 202.0, "LDA": 222.0, "HSE06": 206.0}, {"member": "In", "note": "Its own record lists a doubt. In PBEsol and LDA the wurtzite phase's gap is under 0.6 eV, where a functional's error in the gap can weigh heavily on the responses.", "r²SCAN+rVV10": 173.0, "r²SCAN": 161.0, "PBEsol": 163.0, "LDA": 175.0, "HSE06": 176.0}, {"member": "Sc", "r²SCAN+rVV10": 170.0, "r²SCAN": 140.0, "PBEsol": 157.0, "LDA": 134.0, "HSE06": 170.0}, {"member": "Y", "r²SCAN+rVV10": 209.0, "r²SCAN": 207.0, "PBEsol": 202.0, "LDA": 222.0, "HSE06": 205.0}, {"member": "La", "r²SCAN+rVV10": 193.0, "r²SCAN": 193.0, "PBEsol": 193.0, "LDA": 204.0, "HSE06": 200.0}], "agreement": {"margin": 1.5, "all methods": {"on_each_member's_sign": {"agree": 6, "disagree": 0}, "on_each_pair's_order": {"agree": 12, "disagree": 0, "too_close_to_tell": 3}}, "r²SCAN against r²SCAN+rVV10": {"on_each_member's_sign": {"agree": 6, "disagree": 0}, "on_each_pair's_order": {"agree": 12, "disagree": 0, "too_close_to_tell": 3}, "mean_difference": -7.5, "mean_absolute_difference_as_percent_of_the_mean_size": 3.9, "mean_absolute_difference_in_changes_between_members_as_percent_of_their_mean_size": 58.8}, "PBEsol against r²SCAN+rVV10": {"on_each_member's_sign": {"agree": 6, "disagree": 0}, "on_each_pair's_order": {"agree": 12, "disagree": 0, "too_close_to_tell": 3}, "mean_difference": -7.0, "mean_absolute_difference_as_percent_of_the_mean_size": 3.6, "mean_absolute_difference_in_changes_between_members_as_percent_of_their_mean_size": 24.5}, "LDA against r²SCAN+rVV10": {"on_each_member's_sign": {"agree": 6, "disagree": 0}, "on_each_pair's_order": {"agree": 12, "disagree": 0, "too_close_to_tell": 3}, "mean_difference": 3.0, "mean_absolute_difference_as_percent_of_the_mean_size": 7.7, "mean_absolute_difference_in_changes_between_members_as_percent_of_their_mean_size": 90.6}, "HSE06 against r²SCAN+rVV10": {"on_each_member's_sign": {"agree": 6, "disagree": 0}, "on_each_pair's_order": {"agree": 12, "disagree": 0, "too_close_to_tell": 3}, "mean_difference": 0.5, "mean_absolute_difference_as_percent_of_the_mean_size": 1.5, "mean_absolute_difference_in_changes_between_members_as_percent_of_their_mean_size": 22.3}}}]}